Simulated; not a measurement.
{"material": "amorphous SiO₂/largely crystalline HfO₂ with an oxide layer of 75% Ti and 25% Sn", "family": "dipole layers between amorphous silica and largely crystalline hafnia", "design": {"dopant": "Sn", "codopant": "Ti", "share": 75}, "added_cations_1e14_per_cm2": {"Sn": 1.81, "Ti": 5.44}, "method": "Learned potentials made this structure. NEP89 quenched the two films, and PET-MAD relaxed them, and then, with every mass set to 25 u, melted the middle of the stack at 5000 K, held it at 3200 K for 4.5 ps, cooled it to 1400 K in 9 ps and then to 100 K, and relaxed it. r²SCAN at 500 eV (PAW, Γ point, dipole correction) then relaxed it for up to 12 steps, towards 0.12 eV/Å. Atoms tagged 0 stayed where the potentials put them, and those tagged 2 moved as one body. The undoped stacks' and crystalline oxides' values were calculated beforehand in the DFT code, with the same PAW files. A threshold shift is the vacuum step of a blank, which is the same stack with a layer of HfO₂, less this stack's.", "check_against_measurements": "This method missed its check: for six elements, differences between mean shifts were 0.32 V off, where 0.25 was allowed and predicting no change gives 0.44. That supports a large change's direction, and not its size. The other quantities are unchecked. No measured shift was compared for Sn. Measured with Ti alone, in other stacks: about +0.25 V for 1 nm of its oxide (Maeng et al., Applied Physics Letters 96, 082905, 2010).", "limits": "There is no silicon channel, gate metal or fixed charge, and the layer was put at the interface by hand. The potentials have no explicit long-range electrostatics. PET-MAD's energies favour large dipoles more than r²SCAN's do, so it probably exaggerates differences between layers. The slab's free faces can set its gap. The melt's height is fixed by an assumed volume for each oxide, which the added thickness mostly repeats.", "note": "This is one small glass. Its step scatters from glass to glass by 0.6 to 1.2 V, depending on the layer, so only the mean of many is a prediction. A state's shares are as the DFT code divides it among the atoms, and another division would give other shares.", "zero_of_the_shifts": "The blank only adds HfO₂ to HfO₂, which should shift nothing, yet its vacuum step lies 0.26 ± 0.05 V from that of the stack with no layer, for an unknown cause. So the zero of these shifts is unsure by about that much, and those from the blank were mostly more negative than the measured ones. This layer's mean shift is negative from the blank and positive from the stack with no layer, so the calculation doesn't show which way it moves a threshold.", "threshold_shift_of_all_cells_V": {"mean": -0.15, "standard_error": 0.065, "cells": 123, "mean_from_the_stack_with_no_layer": 0.126}, "r2SCAN": {"vacuum_step_hafnia_less_silica_eV": -0.952, "slab_gap_eV": 1.328, "highest_filled_state_shares": {"O": 0.96, "Si": 0.0, "Hf": 0.04, "Ti": 0.0, "Sn": 0.0}, "lowest_empty_state_shares": {"O": 0.49, "Si": 0.01, "Hf": 0.03, "Ti": 0.05, "Sn": 0.43}, "threshold_shift_V": -1.047, "largest_force_left_eV_per_angstrom": 0.176, "dopants": {"Sn": {"effective_coordination_number": 4.18, "oxygen_bond_angstrom": 2.004, "share_of_its_oxygens_on_Si": 0.5, "share_of_its_oxygens_on_Hf": 0.38}, "Ti": {"effective_coordination_number": 4.0, "oxygen_bond_angstrom": 1.848, "share_of_its_oxygens_on_Si": 0.16, "share_of_its_oxygens_on_Hf": 0.58}}, "Si_O_Si_bridges": 43, "oxygens_on_one_Si": 10, "O_O_bonds": 0}, "HSE06_on_that_structure": {"vacuum_step_hafnia_less_silica_eV": -0.965, "slab_gap_eV": 2.3}, "structure_from_the_learned_potentials": {"cell_angstrom": [10.5, 10.5, 29.0], "elements": "O O O O Si O O Si O O O Si O O Si O O Si O O O O O O O O O O Si O Si O Si O O Si O Si O O O O Si O Si O O Si O O Si Si Si O O Si O O O O O Si Si O Si Si O Si Si Si O O O O O O O O O O O Hf Hf O Hf Hf O O O O O O O O O O O O O Hf O Hf O Hf O O O Hf O O O O Hf O O O O O Hf O Hf O Hf Hf Hf Hf Hf Hf Hf Hf O O O Hf Hf O O Hf O O O Hf O Hf Ti Sn O Sn O Ti Ti O O O O O O O O O O O O O O Ti Ti Ti", "tags": "101111010100111100110011010010011000100010010101010101110000000101001001112111112221212111222121222222121211122211112212112111112122122222221112111111111111111111111111", "positions_angstrom": [[1.423, 1.685, 10.108], [8.316, 8.392, 5.424], [5.69, 2.574, 13.107], [3.93, 1.77, 15.025], [1.289, 1.389, 11.754], [8.227, 2.857, 11.983], [6.318, 6.711, 5.245], [5.687, 8.386, 16.484], [1.421, 1.264, 5.499], [6.257, 0.385, 10.316], [6.534, 1.057, 5.924], [5.37, 5.598, 5.937], [3.744, 10.272, 10.002], [4.287, 5.003, 9.482], [9.447, 6.629, 11.511], [3.636, 3.588, 11.619], [9.181, 1.003, 5.566], [1.27, 0.757, 8.796], [0.727, 10.354, 11.897], [0.229, 2.581, 12.117], [0.269, 9.429, 5.7], [5.67, 9.144, 5.732], [0.921, 0.159, 15.066], [3.499, 7.548, 9.031], [2.613, 5.385, 7.54], [6.163, 4.155, 11.14], [7.86, 4.992, 8.102], [8.038, 2.604, 7.282], [4.71, 3.77, 10.454], [3.978, 0.631, 5.7], [2.709, 4.539, 6.156], [9.117, 6.218, 9.971], [3.816, 8.641, 10.226], [3.137, 3.019, 6.453], [5.168, 0.045, 7.998], [8.206, 8.943, 8.324], [1.037, 9.718, 9.453], [0.126, 0.5, 6.083], [1.202, 4.577, 5.564], [2.591, 0.856, 7.869], [4.759, 2.357, 9.542], [9.595, 8.329, 7.746], [6.825, 8.054, 6.007], [5.357, 8.396, 10.705], [2.78, 1.459, 6.368], [6.157, 6.764, 14.273], [8.992, 4.563, 5.762], [6.83, 3.529, 12.525], [10.44, 6.802, 5.772], [7.039, 9.588, 12.393], [10.389, 5.257, 6.244], [1.061, 9.055, 10.968], [3.793, 6.082, 8.381], [0.106, 7.782, 11.34], [9.578, 3.646, 9.844], [6.661, 9.41, 10.867], [3.939, 5.173, 5.268], [8.042, 10.459, 7.759], [7.034, 8.044, 7.636], [0.086, 0.824, 7.695], [4.993, 6.322, 7.338], [9.786, 8.22, 6.13], [7.77, 4.099, 6.752], [7.927, 8.923, 9.914], [9.235, 4.966, 8.971], [4.941, 0.747, 9.453], [6.305, 4.276, 6.094], [5.329, 0.082, 6.374], [9.598, 3.507, 11.451], [7.97, 1.132, 6.647], [10.423, 5.112, 7.879], [2.562, 8.436, 11.243], [8.881, 5.415, 15.642], [6.26, 9.282, 15.293], [5.729, 7.085, 23.7], [9.671, 6.783, 20.027], [9.715, 2.74, 15.156], [1.824, 3.706, 19.535], [3.416, 9.41, 14.028], [4.632, 0.04, 20.011], [8.491, 1.833, 21.938], [1.771, 8.83, 23.327], [4.358, 0.082, 22.227], [7.158, 3.585, 19.947], [9.605, 3.583, 22.227], [5.873, 5.208, 19.608], [5.769, 5.328, 21.744], [9.803, 3.612, 20.137], [10.095, 2.1, 18.025], [1.805, 2.392, 16.454], [8.171, 7.079, 23.753], [2.919, 0.081, 23.751], [3.242, 5.332, 21.939], [9.126, 8.78, 14.532], [0.478, 7.083, 23.699], [4.696, 3.537, 20.211], [5.729, 3.581, 23.702], [0.521, 8.829, 21.742], [2.919, 3.581, 23.755], [1.77, 5.331, 23.327], [8.17, 0.08, 23.751], [7.023, 8.83, 23.328], [4.55, 1.878, 17.968], [1.771, 1.829, 23.327], [4.584, 4.956, 18.057], [0.519, 5.332, 21.74], [9.902, 0.39, 20.08], [6.238, 8.925, 19.692], [6.973, 6.991, 19.781], [3.242, 1.832, 21.938], [8.493, 8.83, 21.938], [8.49, 5.332, 21.937], [8.589, 3.561, 18.516], [4.249, 7.55, 16.297], [1.679, 6.73, 18.633], [5.293, 9.207, 17.888], [8.17, 3.582, 23.754], [5.769, 1.823, 21.745], [3.522, 6.592, 17.99], [0.519, 1.822, 21.743], [0.599, 6.026, 16.31], [7.117, 0.23, 19.961], [7.022, 1.829, 23.329], [8.516, 6.94, 18.362], [6.814, 5.449, 15.589], [0.695, 5.347, 19.657], [3.71, 3.527, 16.316], [0.874, 1.978, 19.671], [4.356, 3.582, 22.231], [5.901, 1.935, 19.61], [2.919, 7.081, 23.752], [5.77, 8.829, 21.744], [7.482, 1.899, 18.098], [9.608, 0.082, 22.226], [7.022, 5.331, 23.329], [3.242, 8.831, 21.937], [0.479, 3.583, 23.696], [4.357, 7.083, 22.228], [5.729, 0.082, 23.7], [0.478, 0.081, 23.699], [10.055, 5.101, 17.96], [8.701, 0.296, 18.555], [7.425, 5.134, 17.974], [9.607, 7.082, 22.225], [2.844, 0.263, 14.975], [7.326, 8.299, 13.819], [2.496, 1.493, 12.816], [3.199, 7.373, 14.285], [3.124, 10.15, 16.671], [3.853, 2.808, 13.334], [3.724, 0.284, 18.265], [1.344, 7.746, 15.444], [4.439, 6.978, 19.839], [2.478, 5.277, 16.655], [9.819, 5.032, 12.12], [9.765, 10.412, 16.848], [3.417, 4.14, 14.399], [2.155, 0.656, 19.051], [8.008, 8.91, 18.532], [9.88, 7.642, 16.975], [8.274, 7.095, 12.441], [5.605, 4.004, 15.921], [6.768, 7.206, 16.857], [7.491, 4.428, 13.748], [0.583, 5.088, 14.55], [9.495, 4.338, 14.298], [10.377, 9.032, 15.713], [0.26, 1.614, 16.176]]}, "structure_after_r2SCAN": {"cell_angstrom": [10.5, 10.5, 29.0], "elements": "O O O O Si O O Si O O O Si O O Si O O Si O O O O O O O O O O Si O Si O Si O O Si O Si O O O O Si O Si O O Si O O Si Si Si O O Si O O O O O Si Si O Si Si O Si Si Si O O O O O O O O O O O Hf Hf O Hf Hf O O O O O O O O O O O O O Hf O Hf O Hf O O O Hf O O O O Hf O O O O O Hf O Hf O Hf Hf Hf Hf Hf Hf Hf Hf O O O Hf Hf O O Hf O O O Hf O Hf Ti Sn O Sn O Ti Ti O O O O O O O O O O O O O O Ti Ti Ti", "tags": "101111010100111100110011010010011000100010010101010101110000000101001001112111112221212111222121222222121211122211112212112111112122122222221112111111111111111111111111", "positions_angstrom": [[1.448, 1.69, 10.104], [8.316, 8.392, 5.424], [5.74, 2.505, 12.973], [4.03, 1.784, 14.914], [1.322, 1.391, 11.734], [8.3, 2.898, 12.055], [6.318, 6.711, 5.245], [5.931, 8.508, 16.415], [1.421, 1.264, 5.499], [6.231, 0.423, 10.296], [6.534, 1.057, 5.924], [5.37, 5.598, 5.937], [3.719, 10.274, 9.999], [4.297, 5.015, 9.472], [9.418, 6.639, 11.516], [3.657, 3.593, 11.546], [9.181, 1.003, 5.566], [1.27, 0.757, 8.796], [0.732, 10.369, 11.905], [0.298, 2.612, 12.112], [0.269, 9.429, 5.7], [5.67, 9.144, 5.732], [1.102, 0.162, 14.907], [3.484, 7.543, 9.038], [2.613, 5.385, 7.54], [6.207, 4.091, 11.0], [7.86, 4.992, 8.102], [8.038, 2.604, 7.282], [4.722, 3.747, 10.361], [3.978, 0.631, 5.7], [2.709, 4.539, 6.156], [9.103, 6.215, 9.986], [3.793, 8.644, 10.216], [3.137, 3.019, 6.453], [5.168, 0.045, 7.998], [8.206, 8.943, 8.324], [1.026, 9.72, 9.462], [0.126, 0.5, 6.083], [1.202, 4.577, 5.564], [2.591, 0.856, 7.869], [4.714, 2.354, 9.465], [9.595, 8.329, 7.746], [6.825, 8.054, 6.007], [5.34, 8.419, 10.703], [2.78, 1.459, 6.368], [5.63, 6.868, 14.08], [8.992, 4.563, 5.762], [6.828, 3.53, 12.412], [10.44, 6.802, 5.772], [7.043, 9.646, 12.335], [10.389, 5.257, 6.244], [1.044, 9.06, 10.971], [3.793, 6.082, 8.381], [0.046, 7.819, 11.383], [9.583, 3.646, 9.85], [6.638, 9.445, 10.811], [3.939, 5.173, 5.268], [8.042, 10.459, 7.759], [7.034, 8.044, 7.636], [0.086, 0.824, 7.695], [4.993, 6.322, 7.338], [9.786, 8.22, 6.13], [7.77, 4.099, 6.752], [7.921, 8.934, 9.916], [9.235, 4.966, 8.971], [4.91, 0.748, 9.426], [6.305, 4.276, 6.094], [5.329, 0.082, 6.374], [9.653, 3.522, 11.446], [7.97, 1.132, 6.647], [10.423, 5.112, 7.879], [2.538, 8.42, 11.244], [8.724, 5.429, 15.464], [6.305, 9.361, 15.114], [5.84, 7.144, 23.498], [9.784, 6.802, 19.763], [9.698, 2.752, 15.054], [1.951, 3.731, 19.271], [3.677, 9.4, 13.756], [4.765, 0.117, 19.786], [8.603, 1.892, 21.736], [1.883, 8.889, 23.124], [4.469, 0.14, 22.025], [7.324, 3.618, 19.736], [9.716, 3.642, 22.025], [6.082, 5.236, 19.448], [5.881, 5.387, 21.542], [9.929, 3.652, 19.888], [10.214, 2.1, 17.806], [1.877, 2.51, 16.218], [8.282, 7.138, 23.551], [3.03, 0.14, 23.549], [3.354, 5.39, 21.737], [9.18, 8.807, 14.37], [0.589, 7.142, 23.496], [4.845, 3.585, 19.987], [5.84, 3.64, 23.5], [0.632, 8.888, 21.54], [3.031, 3.64, 23.552], [1.882, 5.39, 23.124], [8.282, 0.139, 23.549], [7.135, 8.889, 23.126], [4.619, 1.937, 17.768], [1.883, 1.888, 23.125], [4.814, 5.056, 17.877], [0.631, 5.39, 21.538], [10.041, 0.439, 19.856], [6.459, 9.005, 19.56], [7.115, 7.056, 19.491], [3.353, 1.891, 21.736], [8.605, 8.889, 21.736], [8.602, 5.391, 21.734], [8.696, 3.598, 18.26], [4.454, 7.671, 16.351], [1.767, 6.675, 18.367], [5.578, 9.363, 17.746], [8.281, 3.641, 23.552], [5.881, 1.882, 21.543], [3.673, 6.618, 17.968], [0.63, 1.881, 21.54], [0.93, 6.022, 16.213], [7.304, 0.297, 19.789], [7.133, 1.888, 23.127], [8.695, 6.98, 18.098], [6.714, 5.426, 15.395], [0.771, 5.322, 19.478], [3.864, 3.508, 16.238], [0.979, 2.014, 19.489], [4.468, 3.641, 22.029], [6.031, 1.99, 19.424], [3.031, 7.14, 23.55], [5.881, 8.888, 21.542], [7.582, 1.94, 17.882], [9.719, 0.141, 22.023], [7.134, 5.39, 23.127], [3.353, 8.89, 21.735], [0.59, 3.642, 23.494], [4.468, 7.142, 22.026], [5.841, 0.141, 23.498], [0.59, 0.14, 23.496], [10.193, 5.121, 17.682], [8.828, 0.356, 18.356], [7.537, 5.19, 17.768], [9.719, 7.141, 22.023], [3.002, 0.286, 14.756], [7.34, 8.352, 13.712], [2.557, 1.468, 12.778], [3.709, 7.593, 14.462], [3.32, 10.152, 16.424], [3.932, 2.832, 13.218], [3.841, 0.334, 18.082], [1.805, 7.618, 15.103], [4.555, 7.06, 19.715], [2.787, 5.322, 16.464], [9.826, 5.057, 12.128], [9.83, 10.432, 16.568], [3.645, 4.213, 14.29], [2.249, 0.696, 18.768], [8.212, 8.946, 18.302], [10.207, 7.668, 16.675], [8.194, 7.035, 12.459], [5.791, 3.854, 15.858], [7.01, 7.298, 16.498], [7.316, 4.575, 13.584], [0.577, 5.048, 14.535], [9.47, 4.38, 14.23], [10.485, 9.108, 15.486], [0.359, 1.675, 15.984]]}, "run_times": ["melt and quench of 2 cells with the learned potential PET-MAD, 64 runs (168 atoms): 2,200 to 5,316 s each on 4 vCPUs (AMD EPYC, Intel Xeon).", "r²SCAN relaxation, 128 runs (168 atoms): 105 to 1,274 s each on 16 vCPUs (AMD EPYC, Intel Xeon).", "HSE06 single point, 4 runs (168 atoms): 670 to 1,073 s each on 16 vCPUs (AMD EPYC, Intel Xeon)."]}